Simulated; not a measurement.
{"formula": "YSF", "space_group": "P4/nmm", "property": "relaxed structure and formation energy", "method": {"name": "r²SCAN", "program": "dft", "known_error": "On oxides and halides in our tests, it missed measured formation enthalpies by 0.07 eV per atom and volumes by 1% on average. Its competing phases and elements may have used any of our builds. Put on one zero, their energies agreed within 0.13 meV per atom in nine of ten, but about one magnetic run in fifty ended in another state."}, "notes": ["A learned potential took the relaxation's first steps, and DFT finished it. No distortion of lower symmetry was looked for, except any that an order of spins or orbitals brings, so the crystal may be unstable against one.", "The hull is built from a list of measured and predicted phases of these elements, in the same method. Most of those were relaxed by a learned potential and then loosely by DFT, which in a few left the potential's cell as it was.", "In our tests the cohesive energies of 22 transition metals missed by 0.4 eV per atom on average, and a compound carries its elements' errors in proportion.", "The gap in r²SCAN is typically 20 to 30% too narrow, by our tests."], "structure": {"origin_choice": 2, "cell": {"a": 3.777, "c": 6.822}, "sites": [["Y", "2c", 0.25, 0.25, 0.227], ["S", "2c", 0.25, 0.25, 0.6457], ["F", "2a", 0.75, 0.25, 0]], "relaxed_in": "r²SCAN", "before_relaxation": {"source": "a calculated one from the Materials Project", "space_group": "P4/nmm", "origin_choice": 2, "cell": {"a": 3.773, "c": 6.827}, "sites": [["Y", "2c", 0.25, 0.25, 0.2272], ["S", "2c", 0.25, 0.25, 0.6456], ["F", "2a", 0.75, 0.25, 0]]}}, "values": {"formation_energy_eV_per_atom": -3.349, "energy_above_hull_meV_per_atom": 0, "cohesive_energy_eV_per_atom": 6.0, "band_gap_eV": 1.77, "gap_is_direct": true, "least_direct_gap_eV": 1.77, "density_g_per_cm3": 4.78, "volume_Å3_per_atom": 16.22, "magnetic_order": "none", "dimensions_of_bonding": 3, "is_polar": false, "nearest_neighbours_Å": {"Y–F": 2.44, "Y–S": 2.81}, "neighbours": {"Y": "4 F at 2.44 Å and 5 S (4 at 2.81 and 1 at 2.86 Å)", "S": "5 Y (4 at 2.81 and 1 at 2.86 Å)", "F": "4 Y at 2.44 Å"}, "shortest_distances_of_other_pairs_Å": {"Y–Y": 3.78}, "lowest_mixture_of_other_formulas": [{"formula": "Y2S3", "space_group": "Ia-3", "share_of_atoms": 0.556, "formation_energy_eV_per_atom": -2.408, "structure_is_by_analogy": true}, {"formula": "YF3", "space_group": "Pnma", "share_of_atoms": 0.444, "formation_energy_eV_per_atom": -4.486, "structure_is_from": "the Materials Project"}], "energy_above_that_mixture_meV_per_atom": -17}, "measured": ["Measured: density 4.79 g/cm³ (tetragonal PbFCl type, X-ray density).", "Measured on YSF (P63/mmc): volume 19.75 Å³/atom (diffraction)."], "notes_on_the_results": {"notes": ["Through its 5 S and 4 F, Y shares faces with 4 Y, edges with 8 Y, and corners with 4 Y.", "The formation energy is relative to hcp Y (ferromagnetic in r²SCAN, unlike the real metal; the moments lower that metal by about 40 meV per Y atom), orthorhombic S₈ and F₂ molecules.", "The Y₂S₃ in the mixture lies 9 meV per atom below a measured form, which is in space group P2_1/m (COD 4030479).", "Only estimates put some other structures of this formula higher, so one may still be lower. They rest partly on a stored DFT result in the DFT code's r²SCAN, and partly on a structure that a learned potential relaxed, and DFT didn't. The nearest are in space groups P2_1/m and P6_3/mmc, and are estimated to lie about 20 and 50 meV per atom higher.", "The relaxed crystal is itself among the listed phases, one from the Materials Project, and the Materials Project or the COD lists a sample in its space group.", "No moments survive from a start with parallel spins.", "The band gap is direct, at Γ."]}, "run_times": {"relaxation_and_ground_state": ["r²SCAN single point, 2 runs (6 atoms): 7 s (100 k-points, spin-polarised) and 7 s (384 k-points) on 4 vCPUs (AMD EPYC).", "r²SCAN relaxation (6 atoms, 100 k-points, 5 steps): 7 s on 4 vCPUs (AMD EPYC).", "r²SCAN single point with band energies, 2 runs (6 atoms, 100 k-points): 5 s (bands at 3 k-points) and 7 s (bands at 65 k-points) on 4 vCPUs (AMD EPYC).", "Together these used 2.2 vCPU-minutes."]}}